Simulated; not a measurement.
{"formula": "LaCuOSe", "space_group": "P4/nmm", "property": "point defect", "of": {"defect": "Cu vacancy"}, "method": {"name": "HSE06 supercell at one k-point, with the atoms held where r²SCAN left them after a search in PBEsol, and corrected for its size", "program": "VASP 6.6.1, with our DFT code for the band gap and the permittivities, and pydefect 0.10.1 for the correction", "known_error": "This sort of defect wasn't checked systematically, but donors' levels deeper than 0.1 eV were 0.3 eV from measured ones on average, and anion vacancies' 0.5 eV."}, "notes": ["Charges from +1 to −1 were calculated, in a supercell of 64 atoms whose images lie 11.5 Å apart. There, at one mean-value k-point, away from Γ, VASP relaxed seven defect structures with PBEsol, and then, with r²SCAN, the best at each charge that the defect held. A relaxation stops, often at its first step in the second functional, once it is predicted to gain under 4 meV more in the first or 8 meV in the second, and that gain is counted. One that runs out of steps may have up to 50 meV left. The size correction (after Kumagai and Oba) uses a static permittivity of 17 to 21 by axis.", "The remaining notes are on the crystal's structure and ground state.", "r²SCAN puts Cu's and Ag's filled d levels too high, so such a compound's gap is typically 0.6 to 1.1 eV too narrow, and can close."], "caution": "Some of these results are doubtful; see the notes after them.", "structure": {"origin_choice": 2, "cell": {"a": 4.057, "c": 8.815}, "sites": [["La", "2c", 0.25, 0.25, 0.3596], ["Cu", "2a", 0.75, 0.25, 0], ["O", "2b", 0.75, 0.25, 0.5], ["Se", "2c", 0.25, 0.25, 0.8331]], "relaxed_in": "r²SCAN", "starting_structure": "a measured one from the Crystallography Open Database"}, "values": {"host_band_gap_eV": 2.71, "stable_charges": [0, -1], "transition_levels": [{"charges": "0/-1", "above_valence_band_eV": 0.04, "below_conduction_band_eV": 2.68, "kind": "shallow acceptor"}]}, "ground_state": {"method": "r²SCAN", "program": "our DFT code", "energy_above_hull_meV_per_atom": 0, "magnetic_order": "none"}, "notes_on_the_results": {"notes": ["VASP then ran HSE06 on two of the defect's structures and on the perfect cell, with the atoms held. Those are the states that were stable in r²SCAN or might become so, and the hybrid hasn't tested any other charge. The valence-band top is the perfect cell's highest level, moved by r²SCAN's step from its k-point to the true top, and the gap of 2.7 eV is HSE06's by our DFT code.", "As the Fermi level rises through the gap, the defect's charge goes from 0 to −1. (0/−1) is shallow: no deeper state of its hole was found, and a hydrogen-like model with a calculated band mass of 1 free-electron masses binds it by roughly 0.036 eV. No positive state was found to be stable in the gap.", "Counting from the valence-band top, the study from r²SCAN's energies, in the same gap, has (0/−1) shallow, about 0.036 eV from the valence-band top by a hydrogen-like model.", "At a charge of −1, its 4 nearest Se (at first 2.51 Å away) move about 0.05 Å outwards, and its 4 nearest Cu (at first 2.87 Å away) move by under 0.05 Å on average.", "In HSE06 some of the charge is in a band at a charge of 0, so that state is left out.", "Much of the conduction-band bottom lies on La, whose 4f levels r²SCAN misplaces, so the defect's levels are less sure than usual.", "These further numbers aren't settled. A state at a charge of 0 isn't counted, since some of the charge is in a band. If it is counted, then by HSE06's own states, at 0 and −1, (0/−1) lies 0.14 eV above the valence-band top. The energy of so spread a hole depends on the cell. At its one k-point, the perfect crystal's highest filled level lies 0.11 eV below the valence-band top, and the hole gains up to 0.11 eV by exchange with itself.", "A shallow level's depth isn't the hybrid's own, since the model takes its mass and permittivity from the study in r²SCAN. HSE06 often makes so wide a gap too narrow, by a few tenths of an eV or, in the widest, by over 2 eV, so levels may lie further from one edge or both than is given, and one just inside the true gap may be missed."]}, "run_times": {"this_property": ["Our DFT code, r²SCAN single point (8 atoms, 64 k-points): 8 s on 4 vCPUs (AMD EPYC).", "Our DFT code, HSE06 single point with band energies (8 atoms, 64 k-points, bands at 2 k-points): 39 s on 16 vCPUs (AMD EPYC).", "Our DFT code, r²SCAN single point with band energies (8 atoms, 128 k-points, bands at 4 k-points): 8 s on 4 vCPUs (AMD EPYC).", "Our DFT code, r²SCAN DFPT Γ-point phonons, permittivity and Born charges with their ground state (8 atoms, 100 k-points, further k-points of its own for the field's response): 32 s on 16 vCPUs (AMD EPYC).", "pydefect, finite-size charge corrections, 8 runs: 2 to 3 s each on 4 vCPUs, summing to 18 s.", "Its runs, timed or not, include those on the perfect crystal, and the semilocal search for the defect's structures."]}}